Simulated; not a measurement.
{"step": "MoO2(NH)Br* → MoO2Br* + NH*", "face": "β-Mo₂N(001)", "about": "Part of a network of reactions for the thermal atomic layer deposition of Mo2N on itself. The slab was cut from the crystal at rev-vdW-DF2's lattice (a = 4.244, c = 7.987 Å), and is 10.3 Å thick, with its lowest 67% of atoms held and Mo and N outermost. In rev-vdW-DF2 it had the lowest surface energy of 12 endings with the film's own formula, of 8 low-index faces that aren't polar, each in its smallest cell. In rev-vdW-DF2's tests of this slab with Cl, CO and an adatom, a finer k-mesh than the energies' moved an energy of adsorption by up to 0.03 eV (1.3%), a wider cell (where the site was the same) by 0.01 eV (0.4%), and more held layers by 0.01 eV (0.6%), where the percentages are of those energies' mean size. In rev-vdW-DF2 3.5% of the bulk crystal's phonon modes are imaginary, down to 125i cm⁻¹, so it may distort, though this slab didn't. By that functional's static energies this ending would take up more N wherever the film is stable, so a lone fragment here binds to a face that would probably be partly covered. Vibrations are taken on a rigid slab, so by the reduced mass the stretch of a bond to one of its N, other than H's, can be a quarter or more too low. The film is taken to be this form of the crystal, though it may grow in another, or be amorphous.", "method": "Plane-wave PAW DFT in our DFT code. rev-vdW-DF2 made the structures and vibrations, from starts that learned potentials proposed, and r²SCAN+rVV10, optB88-vdW and RPBE are single points on those structures. optB88-vdW is close kin to rev-vdW-DF2, so their agreement shows little, and RPBE has no dispersion, so it binds large fragments too weakly. A star marks what is adsorbed. Each fragment is alone in its cell on a clean face, where a film that grows is crowded and rough. Energies are electronic, with no zero-point energy unless they say so. The slab is Mo72N36, with its lowest 72 atoms held, in a cell of 1.08 nm² by 27.5 Å, with a dipole correction. Its k-mesh is 2×2 shifted for structures and 3×3 shifted for energies, which are extrapolated from a Gaussian smearing of 0.2 eV. Each energy had a search for lower electronic states. rev-vdW-DF2's also tested for a magnet, and the other methods have spin only where it found one. Wavenumbers are with the slab held still, so by the reduced mass the stretch of a bond to one of its atoms is too low, by up to about half where that atom is much the lighter. Reactants and products are each at their lowest found, and apart, from runs that aren't among those timed here. Atoms count as bonded within 1.22 times the sum of their covalent radii plus 0.1 Å, and hollows of different stacking aren't told apart.", "search": "The learned potential PET-MAD began 18 scans and 40 guesses with the bonds half made, and refined the lowest, which it also tried at 24 other places. Another learned potential climbed from 32 copies of the lowest tops. DFT tried 4 of the lowest paths, and a lower one may exist. Moves between sites and conformers are taken to be faster than the step. One calculator jumped between all these structures, which is the likely cause of any warning on its trajectory's energy.", "known_errors": ["Against 15 barriers of small molecules on Ru, Rh, Ir and NiAl, derived from measurements (three are those of functionals that match molecular beams, one of them RPBE), the mean absolute error was 0.41 eV (46% of the mean size) in rev-vdW-DF2, 0.50 (55%) in r²SCAN+rVV10, 0.35 (39%) in optB88-vdW and 0.16 (18%) in RPBE. On average rev-vdW-DF2 put the 7 from the gas 0.56 eV (77%) too low, the 5 splittings on the surface 0.29 eV (31%) too low and the 3 recombinations 0.28 eV (22%) too high. In rev-vdW-DF2, 29 differences between them of over 0.2 eV (0.87 on average) were 58% off, and 86% had the right sign. So rev-vdW-DF2 missed our pass mark (0.2 eV and 25%, with differences under 50% off and 85% right in sign). RPBE met it. Trends between faces are barely tested. No measured case had a halogen, a precursor or a large ligand, or was on Mo or a silicide.", "In all 26 whole reactions that were checked against tabulated enthalpies (of metal halides, carbonyls and RuO₄), all four methods put the way from the gaseous precursor to the film too far uphill, by a mean 1.6 to 1.9 eV a molecule (47% to 57% of the mean size). Their spread doesn't show this error, and how it's shared among the steps is unknown.", "A random 162 steps were searched again on PET-MAD alone, about three times as hard and from another seed. In rev-vdW-DF2 its top was over 0.1 eV lower (about 14% of a typical barrier) in 24, and that much higher in 11. Only 10 of the lower ones were converged saddles that lead to the products, and those were at most 0.5 eV lower.", "As a test of the program alone, VASP made r²SCAN+rVV10 single points on the same structures for 1099 steps of smaller fragments without spin. Its barriers differed from our DFT code's by a mean 0.004 eV (0.6% of their mean size), and by at most 0.03."], "outcome": "The top is a saddle that was converged on DFT's forces, with a negative curvature along its mode. DFT relaxations from its two sides gave the structures before and after it. Those could stop at 0.05 eV/Å, so either may be a shelf and no true minimum.", "top_above_the_reactants_eV": {"rev-vdW-DF2": 1.14, "r²SCAN+rVV10": 1.26, "optB88-vdW": 1.12, "RPBE": 1.06, "range": "0.20 eV, 17% of their mean size (0.14 eV without RPBE)"}, "reaction_energy_eV": {"rev-vdW-DF2": 0.07, "r²SCAN+rVV10": 0.28, "optB88-vdW": 0.1, "RPBE": 0.11, "range": "0.21 eV, 150% of their mean size (0.21 eV without RPBE)", "signs": "agree"}, "rates": {"about": "By transition-state theory, at kT/h over the highest in free energy of the top and the two sides, with no tunnelling, diffusion or count of equivalent paths. Where two fragments meet, a constant is per site, and is to be multiplied by both coverages. The adsorbate's atoms vibrate harmonically on a rigid slab, with imaginary modes and those under 50 cm⁻¹ raised to that, which understates the entropy of what is loosely bound.", "°C": [200, 300, 400], "forward": {"rev-vdW-DF2_zero_point_change_to_the_top_eV": -0.06, "rev-vdW-DF2_prefactor_over_the_top_at_300_°C_per_s": "2.3e+13", "log10_rate_constant_per_s": {"rev-vdW-DF2": [1.7, 3.8, 5.3], "r²SCAN+rVV10": [0.4, 2.7, 4.4], "optB88-vdW": [1.9, 4.0, 5.4], "RPBE": [2.6, 4.5, 5.9], "range": [2.2, 1.8, 1.5], "range_without_RPBE": [1.5, 1.3, 1.0]}}, "backward": {"rev-vdW-DF2_zero_point_change_to_the_top_eV": -0.04, "rev-vdW-DF2_prefactor_over_the_top_at_300_°C_per_s": "1.1e+13", "log10_rate_constant_per_s": {"rev-vdW-DF2": [2.1, 4.1, 5.4], "r²SCAN+rVV10": [3.0, 4.8, 6.1], "optB88-vdW": [2.5, 4.4, 5.8], "RPBE": [3.3, 5.0, 6.3], "range": [1.2, 0.9, 0.9], "range_without_RPBE": [0.9, 0.7, 0.7]}}}, "in_rev-vdW-DF2": {"apart": {"MoO2(NH)Br*": "Mo to 4 Mo; Br to 1 Mo; N to 1 Mo; O to 1 Mo (×2)", "MoO2Br*": "Mo to 4 Mo; Br to 1 Mo; O to 1 Mo (×2)", "NH*": "N to 4 Mo"}, "along_the_path": {"before": {"eV_against_the_top_on_the_structures_mesh": -1.11, "parting_Mo1–N3_Å": 1.96, "bonded": "Mo to 4 Mo; Br to 1 Mo; N to 1 Mo; O to 1 Mo (×2)"}, "top": {"eV_against_the_top_on_the_structures_mesh": 0.0, "parting_Mo1–N3_Å": 3.19, "bonded": "Mo to 4 Mo; Br to 1 Mo; N to 1 Mo; O to 1 Mo (×2)"}, "after": {"eV_against_the_top_on_the_structures_mesh": -0.88, "parting_Mo1–N3_Å": 4.46, "bonded": "Mo to 4 Mo; Br to 1 Mo; N to 4 Mo; O to 1 Mo (×2)"}}, "at_the_top": {"bonds_to_the_slab_Å": {"Mo1–Mo(s)": [2.73, 2.76, 2.88, 2.96], "Br2–Mo(s)": [2.67], "N3–Mo(s)": [1.82], "O5–Mo(s)": [2.02], "O6–Mo(s)": [2.02]}, "own_bonds_Å": {"Mo1–Br2": 2.59, "N3–H4": 1.02, "Mo1–O5": 1.81, "Mo1–O6": 1.83}, "bader_charge_e": -1.78, "bader_charges_e": {"Mo1": 1.36, "Br2": -0.52, "N3": -1.14, "H4": 0.39, "O5": -0.91, "O6": -0.97}, "work_function_eV": {"clean": 4.15, "with_it": 4.28}, "d_band_centre_of_the_bonded_atoms_when_clean_eV": -0.3, "largest_move_of_a_slab_atom_Å": 0.24, "wavenumbers_cm-1": "144i 65 81 114 126 181 186 217 235 242 313 404 444 508 693 700 727 3444", "structure_Å": "Mo1 0.00 0.00 1.74; Br2 2.05 -1.43 2.42; N3 2.38 2.10 1.45; H4 2.60 2.45 2.38; O5 -1.24 -1.32 1.78; O6 -1.06 1.49 1.85; Mo(s) 1.69 1.54 -0.14; Mo(s) -1.31 -1.42 -0.24; Mo(s) 1.60 -1.39 -0.22; Mo(s) -1.23 1.53 -0.16"}}, "doubts": ["Some of these results are doubtful; see the notes after them."], "notes_on_the_results": {"doubts": ["MoO2(NH)Br* had the program's warning on its electronic state: density in vacuum."]}, "run_times": ["a search for a fragment's poses with the learned potential PET-MAD (114 atoms): 2,132 s on 16 vCPUs (Intel Xeon).", "a search for a step's saddles with the learned potential PET-MAD (114 atoms): 1,591 s on 16 vCPUs (AMD EPYC).", "rev-vdW-DF2 search for a saddle and its ends in our DFT code, with the learned potential PET-MAD choosing the steps, 2 runs (114 atoms): 1,382 to 2,332 s each on 16 vCPUs (AMD EPYC, Intel Xeon).", "rev-vdW-DF2 relaxation of a slab in our DFT code (108 atoms): 56 s on 16 vCPUs (AMD EPYC).", "rev-vdW-DF2 single point on a slab in our DFT code, with a search for lower electronic states, 3 runs (108 to 114 atoms): 31 to 1,487 s each on 16 vCPUs (AMD EPYC, Intel Xeon).", "r²SCAN+rVV10 single point on a slab in our DFT code, with a search for lower electronic states, 2 runs (108 to 114 atoms): 227 to 417 s each on 16 vCPUs (AMD EPYC, Intel Xeon).", "optB88-vdW single point on a slab in our DFT code, with a search for lower electronic states, 2 runs (108 to 114 atoms): 95 to 97 s each on 16 vCPUs (AMD EPYC, Intel Xeon).", "RPBE single point on a slab in our DFT code, with a search for lower electronic states, 2 runs (108 to 114 atoms): 75 to 122 s each on 16 vCPUs (AMD EPYC, Intel Xeon).", "searches for saddles and their ends with a learned potential, and not DFT (114 atoms): 26 s on one shared H100.", "rev-vdW-DF2 force constants of an adsorbate by finite differences in our DFT code (114 atoms): 2,218 s on 16 vCPUs (Intel Xeon)."]}